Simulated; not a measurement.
{"material": "amorphous SiO₂/largely crystalline HfO₂ with an oxide layer of 75% Li and 25% Ca", "family": "dipole layers between amorphous silica and largely crystalline hafnia", "design": {"dopant": "Li", "codopant": "Ca", "share": 25}, "added_cations_1e14_per_cm2": {"Ca": 1.81, "Li": 5.44}, "method": "Learned potentials made this structure. NEP89 quenched the two films, and PET-MAD relaxed them, and then, with every mass set to 25 u, melted the middle of the stack at 5000 K, held it at 3200 K for 4.5 ps, cooled it to 1400 K in 9 ps and then to 100 K, and relaxed it. r²SCAN at 500 eV (PAW, Γ point, dipole correction) then relaxed it for up to 12 steps, towards 0.12 eV/Å. Atoms tagged 0 stayed where the potentials put them, and those tagged 2 moved as one body. The undoped stacks' and crystalline oxides' values were calculated beforehand in the DFT code, with the same PAW files. A threshold shift is the vacuum step of a blank, which is the same stack with a layer of HfO₂, less this stack's.", "check_against_measurements": "This method missed its check: for six elements, differences between mean shifts were 0.32 V off, where 0.25 was allowed and predicting no change gives 0.44. That supports a large change's direction, and not its size. The other quantities are unchecked. No measured shift was compared for Ca. No measured shift was compared for Li.", "limits": "There is no silicon channel, gate metal or fixed charge, and the layer was put at the interface by hand. The potentials have no explicit long-range electrostatics. PET-MAD's energies favour large dipoles more than r²SCAN's do, so it probably exaggerates differences between layers. The slab's free faces can set its gap. The melt's height is fixed by an assumed volume for each oxide, which the added thickness mostly repeats.", "note": "This is one small glass. Its step scatters from glass to glass by 0.6 to 1.2 V, depending on the layer, so only the mean of many is a prediction. A state's shares are as the DFT code divides it among the atoms, and another division would give other shares.", "zero_of_the_shifts": "The blank only adds HfO₂ to HfO₂, which should shift nothing, yet its vacuum step lies 0.26 ± 0.05 V from that of the stack with no layer, for an unknown cause. So the zero of these shifts is unsure by about that much, and those from the blank were mostly more negative than the measured ones.", "threshold_shift_of_all_cells_V": {"mean": -0.872, "standard_error": 0.086, "cells": 127, "mean_from_the_stack_with_no_layer": -0.613}, "r2SCAN": {"vacuum_step_hafnia_less_silica_eV": -1.052, "slab_gap_eV": 4.38, "highest_filled_state_shares": {"Si": 0.0, "O": 0.96, "Hf": 0.04, "Li": 0.0, "Ca": 0.0}, "lowest_empty_state_shares": {"Si": 0.0, "O": 0.38, "Hf": 0.61, "Li": 0.0, "Ca": 0.0}, "threshold_shift_V": -0.575, "largest_force_left_eV_per_angstrom": 0.07, "dopants": {"Ca": {"effective_coordination_number": 4.65, "oxygen_bond_angstrom": 2.411, "share_of_its_oxygens_on_Si": 0.44, "share_of_its_oxygens_on_Hf": 0.78}, "Li": {"effective_coordination_number": 3.51, "oxygen_bond_angstrom": 1.972, "share_of_its_oxygens_on_Si": 0.63, "share_of_its_oxygens_on_Hf": 0.68}}, "Si_O_Si_bridges": 39, "oxygens_on_one_Si": 18, "O_O_bonds": 0}, "structure_from_the_learned_potentials": {"cell_angstrom": [10.5, 10.5, 28.0], "elements": "Si Si O O Si O O Si O Si Si Si O O O O Si Si O O O O Si O O O O O Si O Si O O O O O Si O Si O Si O O O O O O O O O Si O Si Si Si Si O Si O O O O O Si Si O O O O O O Si O O O O O O Hf O O O O O Hf O O Hf O Hf O O Hf O O O Hf Hf O Hf Hf O O Hf O O O O Hf Hf O Hf Hf Hf O O O O Hf O O O O O O O Hf O Hf Hf O O Hf O O O O Hf Hf Hf O Hf O O Li Ca O Li O O Li Li Ca O O Li Li", "tags": "1001111011100101110100101010010110101001110001111110100011100001001110101122122121122222211111211212222112122221212111122211111121222121212111221111111111111", "positions_angstrom": [[7.555, 3.431, 15.271], [10.06, 7.42, 6.386], [2.42, 7.739, 7.524], [3.73, 8.031, 9.827], [0.14, 9.245, 14.24], [0.793, 3.31, 9.7], [6.488, 4.599, 10.812], [6.4, 3.985, 6.932], [5.365, 10.37, 10.748], [2.408, 5.396, 15.676], [8.711, 2.048, 11.191], [7.18, 6.887, 6.08], [9.618, 8.591, 7.438], [0.308, 2.001, 14.62], [2.889, 2.609, 8.448], [0.945, 9.364, 10.034], [1.016, 2.255, 10.935], [7.742, 4.401, 9.724], [6.654, 5.325, 5.99], [0.161, 5.284, 12.276], [2.307, 5.9, 5.729], [6.117, 7.909, 5.349], [4.9, 4.626, 11.343], [0.992, 3.598, 6.922], [4.082, 4.21, 10.05], [8.722, 7.001, 5.52], [9.977, 7.546, 11.136], [6.251, 1.048, 8.496], [8.091, 9.01, 7.802], [4.555, 3.552, 12.431], [3.432, 8.661, 8.374], [2.151, 1.121, 10.556], [10.332, 7.659, 14.472], [0.709, 1.144, 8.37], [8.465, 2.989, 9.92], [4.889, 4.062, 7.502], [9.428, 6.098, 11.59], [2.571, 5.163, 8.203], [4.986, 8.916, 5.974], [2.061, 7.576, 11.757], [1.612, 0.158, 9.333], [8.31, 6.106, 12.769], [0.806, 8.001, 5.482], [0.138, 6.085, 7.147], [6.625, 2.439, 6.351], [6.545, 10.02, 13.151], [7.561, 0.954, 11.006], [9.041, 2.48, 17.693], [10.166, 1.363, 11.081], [8.792, 5.534, 10.191], [3.673, 7.588, 11.374], [2.778, 10.134, 8.367], [0.722, 8.509, 11.395], [1.266, 2.675, 8.257], [3.678, 4.028, 8.568], [6.469, 0.862, 6.871], [4.366, 6.154, 11.665], [5.144, 10.083, 12.371], [8.754, 2.974, 12.514], [7.447, 4.266, 8.132], [7.717, 10.283, 6.815], [4.834, 8.659, 7.58], [3.55, 8.438, 5.287], [6.694, 0.214, 9.855], [1.484, 5.181, 6.977], [7.299, 7.582, 7.565], [1.491, 2.905, 12.305], [7.64, 9.491, 9.297], [0.364, 9.468, 12.637], [5.354, 0.035, 5.946], [4.373, 8.643, 12.364], [2.321, 7.546, 5.91], [2.441, 7.869, 19.087], [2.144, 0.977, 19.036], [3.698, 4.396, 22.662], [6.144, 7.89, 22.709], [10.299, 0.01, 17.646], [6.463, 6.139, 20.897], [7.58, 0.891, 21.177], [7.165, 7.549, 14.877], [3.742, 6.135, 20.701], [10.307, 8.204, 18.568], [2.506, 4.164, 19.044], [8.997, 9.638, 20.7], [7.581, 4.39, 21.183], [8.951, 7.891, 22.658], [3.697, 0.891, 22.652], [2.332, 7.888, 21.179], [6.139, 0.886, 22.702], [10.478, 3.64, 13.522], [7.427, 9.638, 17.002], [7.937, 1.841, 15.336], [8.641, 9.595, 18.536], [6.462, 3.949, 14.22], [8.945, 0.893, 22.654], [5.118, 2.244, 18.167], [9.355, 6.439, 18.578], [10.245, 6.138, 22.286], [7.636, 0.827, 19.107], [2.332, 4.39, 21.183], [4.997, 9.636, 22.281], [6.462, 2.641, 20.895], [1.217, 9.639, 20.899], [8.816, 6.454, 14.799], [3.337, 1.718, 15.92], [6.142, 4.386, 22.713], [1.066, 2.493, 17.161], [8.991, 2.644, 20.701], [4.994, 6.137, 22.289], [2.329, 0.89, 21.181], [3.742, 2.646, 20.702], [0.137, 2.924, 18.83], [7.583, 7.888, 21.182], [3.234, 2.548, 17.835], [1.213, 6.138, 20.892], [1.493, 9.788, 14.916], [3.394, 4.387, 16.621], [4.86, 6.635, 17.764], [9.78, 1.323, 16.103], [8.949, 4.396, 22.659], [3.745, 9.636, 20.696], [1.212, 2.639, 20.892], [3.363, 6.14, 14.636], [7.695, 7.785, 19.06], [10.416, 4.782, 18.802], [6.859, 3.856, 16.669], [3.38, 10.419, 15.206], [4.148, 0.591, 13.223], [10.244, 9.638, 22.288], [1.54, 9.586, 18.392], [0.894, 7.886, 22.709], [0.888, 0.89, 22.71], [4.994, 2.639, 22.288], [1.808, 6.334, 16.867], [0.892, 4.386, 22.709], [7.46, 4.522, 19.138], [3.701, 7.889, 22.651], [3.082, 6.061, 18.385], [10.243, 2.639, 22.286], [7.131, 9.508, 14.987], [3.012, 9.652, 17.116], [7.042, 2.75, 18.366], [6.468, 9.637, 20.889], [8.991, 6.141, 20.7], [7.384, 4.402, 12.667], [5.152, 8.988, 17.775], [1.309, 4.564, 14.801], [5.219, 2.616, 13.781], [8.944, 4.307, 14.892], [8.718, 6.32, 16.768], [2.014, 5.974, 13.122], [3.366, 2.097, 12.129], [5.347, 5.595, 15.598], [5.189, 9.627, 15.562], [9.329, 10.039, 14.884], [1.81, 2.754, 15.442], [6.353, 6.114, 18.871]]}, "structure_after_r2SCAN": {"cell_angstrom": [10.5, 10.5, 28.0], "elements": "Si Si O O Si O O Si O Si Si Si O O O O Si Si O O O O Si O O O O O Si O Si O O O O O Si O Si O Si O O O O O O O O O Si O Si Si Si Si O Si O O O O O Si Si O O O O O O Si O O O O O O Hf O O O O O Hf O O Hf O Hf O O Hf O O O Hf Hf O Hf Hf O O Hf O O O O Hf Hf O Hf Hf Hf O O O O Hf O O O O O O O Hf O Hf Hf O O Hf O O O O Hf Hf Hf O Hf O O Li Ca O Li O O Li Li Ca O O Li Li", "tags": "1001111011100101110100101010010110101001110001111110100011100001001110101122122121122222211111211212222112122221212111122211111121222121212111221111111111111", "positions_angstrom": [[7.658, 3.472, 15.27], [10.06, 7.42, 6.386], [2.42, 7.739, 7.524], [3.748, 8.05, 9.828], [0.256, 9.297, 14.244], [0.81, 3.316, 9.699], [6.5, 4.614, 10.8], [6.4, 3.985, 6.932], [5.408, 10.385, 10.758], [2.51, 5.466, 15.656], [8.744, 2.082, 11.196], [7.18, 6.887, 6.08], [9.618, 8.591, 7.438], [0.438, 2.07, 14.626], [2.889, 2.609, 8.448], [0.957, 9.373, 10.033], [1.045, 2.263, 10.933], [7.759, 4.427, 9.721], [6.654, 5.325, 5.99], [0.214, 5.308, 12.25], [2.307, 5.9, 5.729], [6.117, 7.909, 5.349], [4.913, 4.642, 11.331], [0.992, 3.598, 6.922], [4.085, 4.195, 10.052], [8.722, 7.001, 5.52], [10.001, 7.583, 11.164], [6.251, 1.048, 8.496], [8.091, 9.01, 7.802], [4.592, 3.584, 12.443], [3.432, 8.661, 8.374], [2.17, 1.126, 10.548], [10.451, 7.706, 14.452], [0.709, 1.144, 8.37], [8.505, 3.03, 9.929], [4.889, 4.062, 7.502], [9.462, 6.122, 11.591], [2.571, 5.163, 8.203], [4.986, 8.916, 5.974], [2.097, 7.618, 11.772], [1.619, 0.163, 9.331], [8.363, 6.122, 12.785], [0.806, 8.001, 5.482], [0.138, 6.085, 7.147], [6.625, 2.439, 6.351], [6.624, 10.018, 13.145], [7.591, 0.994, 10.989], [9.191, 2.557, 17.688], [10.193, 1.382, 11.09], [8.8, 5.571, 10.193], [3.703, 7.616, 11.378], [2.778, 10.134, 8.367], [0.754, 8.54, 11.407], [1.266, 2.675, 8.257], [3.678, 4.028, 8.568], [6.469, 0.862, 6.871], [4.38, 6.169, 11.636], [5.213, 10.089, 12.376], [8.806, 3.006, 12.522], [7.447, 4.266, 8.132], [7.717, 10.283, 6.815], [4.834, 8.659, 7.58], [3.55, 8.438, 5.287], [6.723, 0.23, 9.855], [1.484, 5.181, 6.977], [7.299, 7.582, 7.565], [1.538, 2.926, 12.288], [7.662, 9.502, 9.297], [0.438, 9.53, 12.639], [5.354, 0.035, 5.946], [4.436, 8.652, 12.364], [2.321, 7.546, 5.91], [2.617, 7.947, 19.083], [2.305, 1.061, 19.034], [3.89, 4.474, 22.658], [6.335, 7.968, 22.705], [10.448, 0.088, 17.666], [6.655, 6.216, 20.893], [7.772, 0.968, 21.173], [7.307, 7.614, 14.903], [3.934, 6.213, 20.697], [10.471, 8.263, 18.563], [2.707, 4.242, 19.034], [9.189, 9.716, 20.696], [7.772, 4.467, 21.179], [9.143, 7.968, 22.654], [3.889, 0.969, 22.648], [2.523, 7.965, 21.175], [6.33, 0.964, 22.698], [10.551, 3.678, 13.516], [7.58, 9.71, 17.0], [8.063, 1.888, 15.36], [8.792, 9.662, 18.531], [6.534, 3.949, 14.231], [9.136, 0.97, 22.65], [5.279, 2.303, 18.125], [9.527, 6.495, 18.575], [10.437, 6.216, 22.282], [7.811, 0.899, 19.104], [2.524, 4.467, 21.179], [5.188, 9.714, 22.277], [6.654, 2.718, 20.891], [1.409, 9.717, 20.895], [8.936, 6.509, 14.797], [3.48, 1.777, 15.904], [6.334, 4.463, 22.709], [1.215, 2.552, 17.158], [9.182, 2.721, 20.697], [5.186, 6.215, 22.285], [2.52, 0.968, 21.177], [3.933, 2.724, 20.698], [0.289, 2.978, 18.831], [7.775, 7.966, 21.178], [3.387, 2.619, 17.822], [1.404, 6.216, 20.888], [1.615, 9.829, 14.919], [3.506, 4.443, 16.572], [5.007, 6.691, 17.754], [9.921, 1.386, 16.115], [9.141, 4.474, 22.655], [3.936, 9.714, 20.692], [1.403, 2.717, 20.888], [3.461, 6.214, 14.615], [7.86, 7.847, 19.053], [10.597, 4.84, 18.812], [7.004, 3.937, 16.675], [3.503, 10.475, 15.223], [4.236, 0.614, 13.225], [10.436, 9.716, 22.284], [1.689, 9.658, 18.41], [1.085, 7.964, 22.705], [1.079, 0.968, 22.706], [5.185, 2.717, 22.284], [1.936, 6.401, 16.866], [1.084, 4.464, 22.705], [7.629, 4.604, 19.131], [3.892, 7.967, 22.647], [3.226, 6.14, 18.37], [10.434, 2.717, 22.282], [7.253, 9.569, 14.988], [3.155, 9.728, 17.13], [7.2, 2.828, 18.365], [6.659, 9.715, 20.885], [9.182, 6.218, 20.696], [7.42, 4.435, 12.665], [5.304, 9.046, 17.796], [1.392, 4.65, 14.78], [5.28, 2.63, 13.782], [9.028, 4.357, 14.878], [8.918, 6.368, 16.76], [2.045, 6.031, 13.116], [3.404, 2.118, 12.15], [5.45, 5.648, 15.575], [5.32, 9.688, 15.572], [9.457, 10.096, 14.895], [1.944, 2.831, 15.434], [6.512, 6.192, 18.882]]}, "run_times": ["melt and quench of 2 cells with the learned potential PET-MAD, 64 runs (157 atoms): 1,968 to 5,883 s each on 4 vCPUs (AMD EPYC, Intel Xeon).", "r²SCAN relaxation, 127 runs (157 atoms): 94 to 970 s each on 16 vCPUs (AMD EPYC, Intel Xeon).", "HSE06 single point, 4 runs (157 atoms): 369 to 795 s each on 16 vCPUs (AMD EPYC, Intel Xeon)."]}